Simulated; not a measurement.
{"formula": "Ti2ON", "space_group": "P4/mmm", "property": "phonon-limited electrical resistivity", "method": {"name": "An attempt at harmonic phonons and their coupling to the electrons by linear response in r²SCAN, without spin–orbit coupling", "program": "dft", "known_error": "In our tests, several metals that have been made had an imaginary phonon in PBEsol, and of the 48 that didn't, three had one in r²SCAN."}, "notes": ["The run wasn't on the structure given, but on the one to which it relaxes again in r²SCAN without moments."], "caution": "The crystal's structure or ground state is in some doubt; see the notes after the results.", "structure": {"cell": {"a": 3, "c": 4.247}, "sites": [["Ti", "1a", 0, 0, 0], ["Ti", "1d", 0.5, 0.5, 0.5], ["O", "1b", 0, 0, 0.5], ["N", "1c", 0.5, 0.5, 0]], "relaxed_in": "r²SCAN", "starting_structure": "an ordered model of a disordered alloy, made by putting other elements into a structure from the Materials Project or the Crystallography Open Database and relaxing it with the learned potential PET-OMat"}, "values": {"resistivity_300K_microohm_cm": null}, "ground_state": {"method": "r²SCAN", "program": "dft", "energy_above_hull_meV_per_atom": 130, "magnetic_order": "antiferromagnetic", "kind_of_order_is_decided_in_this_method": false}, "notes_on_the_results": {"notes": ["No value is given. The ground state has moments, which a run in PBEsol didn't keep, and this calculation is of the crystal without them.", "In r²SCAN it has an imaginary harmonic phonon, of 7.4i meV at q = (0.5, 0.25, 0.25) in the reciprocal axes of the cell that is given. The crystal may distort, or be held by its atoms' own motion, or the functional may be wrong. In that phonon, Ti has 66% of the atoms' mean square displacement and O 32%. That displacement is 100% in the plane of a and b. Of the mean square motion between Ti and its nearest neighbours (O and N), 10% is along the bonds and the rest across them. The run stops at the first phonon past about 2.5i meV, so any that it hadn't reached may be more strongly imaginary.", "The remaining notes are on the crystal's structure and ground state.", "The magnetic order is undecided, since the lowest states are too close to rank with confidence. Only some starts reach its moments, and DFT often gives such a metal moments that the real one lacks, so this one's may not be real."]}, "run_times": {"this_property": ["r²SCAN single point (4 atoms, 216 k-points): 3 s on 4 vCPUs (AMD EPYC).", "r²SCAN relaxation (4 atoms, 864 k-points, 4 steps): 7 s on 4 vCPUs (AMD EPYC).", "r²SCAN relaxation (4 atoms, 5,324 k-points, 4 steps): 8 s on 16 vCPUs (AMD EPYC).", "r²SCAN DFPT electron–phonon coupling with its ground state, Boltzmann resistivity and Eliashberg equations, stopped early after an imaginary phonon (4 atoms, 864 k-points, 32-point q-mesh): 15 min on 16 vCPUs (AMD EPYC).", "Together these used 3.9 vCPU-hours."]}}